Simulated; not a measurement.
{"conductor": "Mo (bcc)", "grain_boundary": "asymmetric 52.2° boundary (3 -4 0)/(2 -11 10) (Σ75)", "guest": "C", "series": ["One C atom in each repeat of the asymmetric 52.2° boundary (3 -4 0)/(2 -11 10) (Σ75) of Mo (bcc)"], "method_of_the_energies": "Plane-wave PAW DFT in our DFT code, at 0 K, without vibrations or spin–orbit coupling. The periodic cell has 296 atoms, and two boundaries about 16 Å apart, which an inversion makes alike. r²SCAN relaxed its atoms (to 0.015 eV/Å, on a coarser mesh, and without the program's test for saddles) and its third vector. The energies are single points on a mesh of 14 k-points in the whole zone, in a single layer along the normal, with a Gaussian smearing of 0.15 eV extrapolated to none, and with the search for lower electronic states on. Those in PBEsol and RPBE are on r²SCAN's structures, scaled evenly to each method's own bulk volume. The plane waves fade out smoothly around 540 eV in r²SCAN, 510 eV in PBEsol and 510 eV in RPBE. The segregation energy is the cost of moving the guest to the boundary from the perfect crystal, so a negative one favours the boundary. In the perfect crystal the guest has the lowest of 2 forms that r²SCAN relaxed, in holes that a learned potential proposed or in an atom's place. That cell is fixed, and has 144 sites and 64 k-points. Any of the host's atoms that are gained or lost count at the bulk's energy. The clean boundary has the same cutoffs and k-points.", "method_of_the_resistance": "Landauer transmission at zero bias between two semi-infinite perfect crystals, from plane-wave PAW DFT in our DFT code, in r²SCAN, PBEsol and LAK (the meta-GGA of Lebeda, Aschebrock and Kümmel), all on one structure. The junction's potential comes from a slab of 437 atoms, with about 15 Å or more of each crystal, k-points that span 38 Å or more, a Gaussian smearing of 0.1 eV and no search for lower electronic states. Each crystal's potential comes from a bulk run of its own. The plane waves fade out smoothly around 540 eV in r²SCAN, 510 eV in PBEsol and 570 eV in LAK. The conductance per area, G, is averaged over the electrons' energies at 300 K, with the atoms at rest, and is summed over 32 inequivalent k-points in r²SCAN, on a fixed mesh of 10×6. With G₁ and G₂ the perfect crystals' ballistic conductances, the specific resistance is 1/G − (1/G₁ + 1/G₂)/2, a formula that takes the arriving electrons' directions to be randomised. 1 fΩ m² is 10⁻¹⁵ Ω m². The junction is one boundary of the periodic cell, cut midway to the next on each side, and not relaxed again. The program's second, refined self-consistent run was left out.", "structure_found_by": "The clean boundary is the lowest that r²SCAN relaxed after a search on learned potentials. The learned potential PET-MAD relaxed one C atom in each of 250 of the boundary's holes, which gave 140 unlike sites that lie within 4 Å of its plane and beside a disturbed atom. This series takes that potential's three lowest, and others spread evenly over its ranks. This one was number 72 from the lowest, and r²SCAN relaxed it, with no annealing. The guests repeat with the cell.", "tests": "For three lone O and C atoms at such boundaries in Ru and Cu, finer meshes at the boundary changed the segregation energy by at most 0.025 eV (2.5%). A finer sum over k-points, with 15 Å of each crystal in place of 11, changed the added resistance by at most 3% of itself. Thicker grains weren't tested with a guest. Without one, grains about 1.7 times as thick changed the resistance by 7% in MoSi2, by 4% in Cu and by under 2% in seven other conductors. On 15 ordered grain boundaries in 11 conductors, 25 Å of each crystal in the slab changed the resistance by at most 0.5%. As a second code, SIESTA with TBtrans repeated 21 of our smaller general boundaries and faults in PBEsol, on the same structures and by the same formula. Of those, 9 had guests, and all were drawn at random. Our DFT code's whole resistance differed from SIESTA's by a median 0.9%, and by at most 19%.", "lab_check": "We found no usable measurement of what a known amount of an impurity adds to a boundary's resistance. On elemental metals' clean boundaries this method missed its lab check, as in earlier studies, since real polycrystals resisted up to several times as much. These energies haven't been compared with measurements.", "geometry": {"chosen": "At random, from the boundaries with unlike planes on the two sides that fit a small periodic cell, are turned by over 15° and lie over 10° from a symmetric one, leaving out those near Σ3 to Σ11. It stands for a general boundary, but isn't a draw from a real film's.", "lower grain": {"plane": "(3 -4 0)", "along_x": "[0 0 -1]"}, "upper grain": {"plane": "(2 -11 10)", "along_x": "[-1 -2 -2]"}, "disorientation_deg": 52.2, "that_smallest_equivalent_rotation's_axis_from_the_boundary's_normal_deg": 90, "sigma": 75, "largest_strain_of_either_grain_in_the_plane_percent": 0.0, "r²SCAN_lattice_constants_A": [3.151, 3.151, 3.151]}, "guests_per_nm2": 0.67, "segregation_energy_eV": {"r²SCAN": -0.92, "PBEsol": -0.89, "RPBE": -0.84}, "resistance": {"r²SCAN": {"specific_resistance_fOhm_m2": 0.954, "conductance_per_fOhm_m2": 0.5546, "perfect_crystal's_ballistic_conductance_per_fOhm_m2": {"lower grain": 1.19, "upper grain": 1.17}, "percent_of_channels_reflected": {"lower grain": 53.3, "upper grain": 52.5}, "percent_that_must_reflect_for_want_of_a_channel_at_the_same_wavevector_of_this_cell": {"lower grain": 6.0, "upper grain": 4.0}, "change_in_the_resistance_on_every_other_k_point_percent": 0.1}, "PBEsol": {"specific_resistance_fOhm_m2": 0.91, "conductance_per_fOhm_m2": 0.5773, "perfect_crystal's_ballistic_conductance_per_fOhm_m2": {"lower grain": 1.22, "upper grain": 1.21}, "percent_of_channels_reflected": {"lower grain": 52.9, "upper grain": 52.2}, "percent_that_must_reflect_for_want_of_a_channel_at_the_same_wavevector_of_this_cell": {"lower grain": 5.0, "upper grain": 4.0}, "change_in_the_resistance_on_every_other_k_point_percent": 0.0}, "LAK": {"specific_resistance_fOhm_m2": 1.01, "conductance_per_fOhm_m2": 0.5287, "perfect_crystal's_ballistic_conductance_per_fOhm_m2": {"lower grain": 1.15, "upper grain": 1.13}, "percent_of_channels_reflected": {"lower grain": 53.8, "upper grain": 53.1}, "percent_that_must_reflect_for_want_of_a_channel_at_the_same_wavevector_of_this_cell": {"lower grain": 6.0, "upper grain": 4.0}, "change_in_the_resistance_on_every_other_k_point_percent": 0.1}}, "its_range_across_methods_as_percent_of_their_mean": 10.6, "resistivity_that_one_such_boundary_across_a_line_every_10_nm_would_add_uOhm_cm": {"r²SCAN": 9.54, "PBEsol": 9.1, "LAK": 10.1}, "the_clean_boundary": {"r²SCAN_energy_J_m2": 2.03, "specific_resistance_fOhm_m2": {"r²SCAN": 0.945, "PBEsol": 0.906, "LAK": 0.999}}, "added_resistance": {"fOhm_m2": {"r²SCAN": 0.009, "PBEsol": 0.004, "LAK": 0.013}, "as_percent_of_the_clean": {"r²SCAN": 1.0, "PBEsol": 0.4, "LAK": 1.3}, "agreement": "It's within our margin of 1.5% in every method.", "fOhm_m2_on_every_other_k_point": {"r²SCAN": 0.013, "PBEsol": 0.004, "LAK": 0.016}}, "the_boundary": {"about": "In r²SCAN, against the perfect crystal with as many atoms. An atom is disturbed if its dozen or so nearest neighbours lie, as a root mean square, over 0.27 Å from their places on either side. Those counts, the distances and the holes are of the host's atoms alone. A guest's neighbours reach to 1.25 times its shortest bond to another element, allowing for the atoms' sizes.", "guests": [{"height_over_the_boundary's_plane_A": 0.6, "neighbours_A": [["Mo", 2.0], ["Mo", 2.01], ["Mo", 2.15], ["Mo", 2.16], ["Mo", 2.3], ["Mo", 2.35]], "Voronoi_volume_A3": 10.3, "Bader_charge_e": -1.56}], "the_guest_in_the_bulk": {"sort": "an added atom", "neighbours_A": [["Mo", 1.95], ["Mo", 1.95], ["Mo", 2.18], ["Mo", 2.18], ["Mo", 2.18], ["Mo", 2.18]], "Voronoi_volume_A3": 9.2, "Bader_charge_e": -1.56}, "farthest_that_a_host_atom_moved_A": 0.45, "with_the_guests": {"repeat's_area_A2": 148.9, "excess_volume_A3_per_A2": 0.27, "disturbed_atoms_per_nm2": 31.6, "thickness_of_their_layer_A": 5.3, "change_in_pairs_within_3.8_A_per_nm2": {"Mo–Mo": -8.7}, "shortest_distances_A": {"Mo–Mo": {"here": 2.39, "in_the_bulk": 2.73}}, "roomiest_hole's_distance_to_its_atoms_A": {"here": 2.21, "in_the_bulk": 1.76}}, "clean": {"repeat's_area_A2": 148.9, "excess_volume_A3_per_A2": 0.23, "disturbed_atoms_per_nm2": 31.6, "thickness_of_their_layer_A": 5.2, "change_in_pairs_within_3.8_A_per_nm2": {"Mo–Mo": -7.4}, "shortest_distances_A": {"Mo–Mo": {"here": 2.39, "in_the_bulk": 2.73}}, "roomiest_hole's_distance_to_its_atoms_A": {"here": 2.23, "in_the_bulk": 1.76}}}, "structure": {"repeat_in_the_plane_A": [[9.4523, 0.0, 0.0], [-3.1508, 15.7539, 0.0]], "lower_crystal": {"fills_the_heights_below_A": -0.158, "vectors_A": [[-3.1508, 0.0, 0.0], [0.0, -15.7539, 0.0], [1.5754, -2.2055, 0.3151]], "atoms_A": [["Mo", 4.726, 7.877, 0.0]]}, "atoms_between_A": [["Mo", 4.726, 7.88, -0.004], ["Mo", -1.575, 7.877, 0.0], ["Mo", 1.575, 7.874, 0.004], ["Mo", 3.173, 5.674, 0.302], ["Mo", 6.323, 5.67, 0.305], ["Mo", 0.026, 5.669, 0.309], ["Mo", 1.608, 3.464, 0.603], ["Mo", 4.755, 3.465, 0.613], ["Mo", 7.908, 3.462, 0.618], ["Mo", 3.166, 1.253, 0.925], ["Mo", 6.309, 1.251, 0.936], ["Mo", 0.01, 1.25, 0.938], ["Mo", -1.593, 14.81, 1.268], ["Mo", 1.557, 14.808, 1.282], ["Mo", 4.704, 14.808, 1.282], ["Mo", 6.262, 12.623, 1.586], ["Mo", -0.033, 12.621, 1.586], ["Mo", 3.112, 12.615, 1.605], ["Mo", -1.612, 10.405, 1.886], ["Mo", 4.689, 10.409, 1.906], ["Mo", 1.548, 10.406, 1.911], ["Mo", 0.006, 8.178, 2.198], ["Mo", 6.289, 8.18, 2.204], ["Mo", 3.151, 8.178, 2.213], ["Mo", 7.912, 5.976, 2.522], ["Mo", 4.758, 5.991, 2.526], ["Mo", 1.611, 5.972, 2.529], ["Mo", 3.203, 3.8, 2.793], ["Mo", 6.355, 3.806, 2.807], ["Mo", 0.048, 3.795, 2.809], ["Mo", 1.609, 1.572, 3.087], ["Mo", 4.762, 1.562, 3.117], ["Mo", 7.901, 1.559, 3.119], ["Mo", 6.256, 15.099, 3.503], ["Mo", -0.035, 15.11, 3.507], ["Mo", 3.1, 15.105, 3.533], ["Mo", -1.65, 12.948, 3.791], ["Mo", 4.653, 12.948, 3.835], ["Mo", 1.502, 12.972, 3.84], ["Mo", -0.067, 10.744, 4.044], ["Mo", 6.222, 10.765, 4.069], ["Mo", 3.083, 10.723, 4.096], ["Mo", -1.594, 8.469, 4.327], ["Mo", 1.608, 8.453, 4.4], ["Mo", 4.702, 8.492, 4.412], ["Mo", 3.233, 6.269, 4.774], ["Mo", 6.385, 6.261, 4.788], ["Mo", 0.081, 6.245, 4.796], ["Mo", 4.848, 4.127, 5.009], ["Mo", 1.698, 4.091, 5.025], ["Mo", 7.998, 4.114, 5.031], ["Mo", 3.263, 1.895, 5.181], ["Mo", 0.114, 1.87, 5.185], ["Mo", 6.383, 1.901, 5.202], ["Mo", -1.678, 15.42, 5.674], ["Mo", 4.519, 15.409, 5.795], ["Mo", 1.38, 15.385, 6.065], ["Mo", -0.181, 13.25, 6.095], ["Mo", 2.943, 13.233, 6.141], ["Mo", -1.697, 11.06, 6.159], ["Mo", 6.16, 13.379, 6.192], ["Mo", 1.427, 11.007, 6.193], ["Mo", 4.594, 11.107, 6.26], ["Mo", -0.093, 8.783, 6.329], ["Mo", 6.257, 8.779, 6.406], ["Mo", 3.144, 8.729, 6.608], ["Mo", 4.945, 6.579, 7.132], ["Mo", 1.794, 6.377, 7.207], ["Mo", 3.444, 4.307, 7.224], ["Mo", 8.134, 1.961, 7.229], ["Mo", -1.313, 6.536, 7.23], ["Mo", 0.279, 4.187, 7.255], ["Mo", 1.945, 1.906, 7.268], ["Mo", 6.602, 4.417, 7.306], ["Mo", 5.065, 2.174, 7.331], ["Mo", 1.078, 8.708, 8.411], ["Mo", -1.711, 9.211, 8.432], ["C", 6.184, 13.809, 8.453], ["Mo", 5.04, 9.914, 8.476], ["Mo", -0.073, 11.54, 8.49], ["Mo", 2.567, 10.96, 8.492], ["Mo", 6.773, 11.902, 8.492], ["Mo", 4.148, 13.127, 8.535], ["Mo", -1.251, 14.586, 8.548], ["Mo", 1.406, 13.824, 8.583], ["Mo", 5.475, 15.651, 8.834], ["Mo", 6.03, 0.272, 8.943], ["Mo", 3.398, 0.94, 9.201], ["Mo", 0.679, 1.919, 9.419], ["Mo", 7.448, 2.701, 9.49], ["Mo", 2.239, 4.067, 9.554], ["Mo", 4.855, 3.334, 9.585], ["Mo", -0.387, 4.843, 9.682], ["Mo", 3.869, 6.252, 9.714], ["Mo", 6.426, 5.568, 9.728], ["Mo", 1.312, 6.875, 10.138], ["Mo", -1.258, 7.604, 10.26], ["Mo", 5.548, 8.332, 10.346], ["Mo", 2.954, 9.123, 10.483], ["Mo", 0.347, 9.906, 10.6], ["Mo", 7.175, 10.566, 10.679], ["Mo", 4.561, 11.342, 10.698], ["Mo", 1.934, 12.137, 10.771], ["Mo", -0.726, 12.827, 10.788], ["Mo", 6.125, 13.579, 10.793], ["Mo", 3.457, 14.325, 10.982], ["Mo", 0.804, 15.006, 11.095], ["Mo", 1.322, 0.004, 11.239], ["Mo", 8.11, 0.743, 11.36], ["Mo", 5.476, 1.462, 11.479], ["Mo", 2.845, 2.197, 11.616], ["Mo", 0.208, 2.967, 11.736], ["Mo", 7.028, 3.692, 11.832], ["Mo", 4.399, 4.431, 11.893], ["Mo", 1.806, 5.145, 12.025], ["Mo", -0.832, 5.87, 12.165], ["Mo", 6.013, 6.598, 12.25], ["Mo", 3.412, 7.344, 12.368], ["Mo", 0.802, 8.09, 12.519], ["Mo", 7.64, 8.831, 12.626], ["Mo", 5.033, 9.568, 12.717], ["Mo", 2.432, 10.324, 12.798], ["Mo", -0.2, 11.073, 12.897], ["Mo", 6.618, 11.812, 12.967], ["Mo", 4.007, 12.543, 13.046], ["Mo", 1.353, 13.265, 13.146], ["Mo", -1.291, 13.996, 13.232], ["Mo", 5.532, 14.721, 13.343], ["Mo", 2.89, 15.446, 13.462], ["Mo", 3.407, 0.419, 13.578], ["Mo", 0.765, 1.152, 13.69], ["Mo", 7.579, 1.884, 13.807], ["Mo", 4.951, 2.618, 13.912], ["Mo", 2.333, 3.354, 14.016], ["Mo", -0.297, 4.092, 14.129], ["Mo", 6.525, 4.826, 14.237], ["Mo", 3.919, 5.564, 14.335], ["Mo", 1.305, 6.301, 14.454], ["Mo", -1.317, 7.041, 14.565], ["Mo", 5.521, 7.786, 14.671], ["Mo", 2.917, 8.53, 14.779], ["Mo", 0.299, 9.278, 14.884], ["Mo", 7.124, 10.014, 14.991], ["Mo", 4.509, 10.755, 15.086], ["Mo", 1.89, 11.491, 15.19], ["Mo", -0.749, 12.226, 15.284], ["Mo", 6.077, 12.954, 15.387], ["Mo", 3.442, 13.686, 15.487], ["Mo", 0.803, 14.41, 15.593], ["Mo", -1.831, 15.137, 15.705]], "upper_crystal": {"fills_the_heights_above_A": 15.757, "vectors_A": [[-9.4523, 0.0, 0.0], [3.1508, -15.7539, 0.0], [-2.6256, 0.7352, 0.105]], "atoms_A": [["Mo", 1.319, -0.617, 15.705]]}}, "run_times": ["relaxations of the guest in the boundary's holes, on the learned potential PET-MAD (296 atoms): 658 s on 32 vCPUs (AMD EPYC).", "r²SCAN relaxation of the boundary with its guest, in our DFT code (296 atoms): 33 s on one H100.", "r²SCAN single points of the grains' perfect crystals, in our DFT code, 2 runs (1 atoms): 7 to 11 s each on one H200.", "r²SCAN relaxation of the clean boundary, in our DFT code (294 atoms): 13 s on one H200.", "relaxations of the guest in the perfect crystal's holes, on the learned potential PET-MAD (145 atoms): 44 s on 32 vCPUs (AMD EPYC).", "r²SCAN relaxation of the guest in the perfect crystal, in our DFT code, 2 runs (144 to 145 atoms): 14 to 24 s each on one H200.", "r²SCAN single point of the perfect supercell, in our DFT code, 2 runs (144 atoms): 8 to 79 s each on one H200.", "r²SCAN single point of the guest in the perfect crystal, in our DFT code (145 atoms): 89 s on one H200.", "PBEsol relaxation of the bulk, in our DFT code (1 atoms): 7 s on 16 vCPUs (AMD EPYC).", "PBEsol single point of the guest in the perfect crystal, in our DFT code (145 atoms): 55 s on one H200.", "PBEsol single point of the perfect supercell, in our DFT code (144 atoms): 38 s on one H200.", "RPBE relaxation of the bulk, in our DFT code (1 atoms): 9 s on 16 vCPUs (AMD EPYC).", "RPBE single point of the guest in the perfect crystal, in our DFT code (145 atoms): 60 s on one H100.", "RPBE single point of the perfect supercell, in our DFT code (144 atoms): 38 s on one H200.", "r²SCAN single point of the bicrystal with its guests, in our DFT code (296 atoms): 160 s on one H200.", "PBEsol single point of the bicrystal with its guests, in our DFT code (296 atoms): 92 s on one H200.", "PBEsol single points of the grains' perfect crystals, in our DFT code (1 atoms): 12 s on one H200.", "RPBE single point of the bicrystal with its guests, in our DFT code (296 atoms): 89 s on one H200.", "RPBE single points of the grains' perfect crystals, in our DFT code (1 atoms): 12 s on one H200.", "r²SCAN single point of the bicrystal, in our DFT code (294 atoms): 154 s on one H200.", "PBEsol single point of the bicrystal, in our DFT code (294 atoms): 83 s on one H200.", "RPBE single point of the bicrystal, in our DFT code (294 atoms): 97 s on one H100.", "r²SCAN transmission in our DFT code, 2 runs (436 to 437 atoms): 492 to 521 s each on one H200.", "PBEsol transmission in our DFT code, 2 runs (436 to 437 atoms): 449 to 451 s each on one H200.", "LAK transmission in our DFT code, 2 runs (436 to 437 atoms): 584 to 591 s each on one H200.", "r²SCAN relaxation of the boundary with its guests taken out again, in our DFT code (294 atoms): 28 s on one H200."]}